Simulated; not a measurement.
{"formula": "YHI2", "space_group": "R3m", "property": "one free layer's structure and bands, and the energy to peel it off the crystal", "method": {"name": "r²SCAN+rVV10, with HSE06 for the gap that is marked so", "program": "dft", "known_error": "In our tests its exfoliation energies lay within the wide scatter of measurements for three crystals and 35% under the one measurement for a fourth, the gaps of 11 monolayers were on average a fifth narrower than tunnelling spectra give on a substrate (which itself narrows them), and the ionisation energies of three dichalcogenides were within 0.15 eV of the usual values on a substrate, so that with the narrow gaps their affinities came out 0.4 to 0.6 eV too large, while wide-gap BN's ionisation energy was 1.5 eV too small. Those tests were all without HSE06."}, "notes": ["Here k is in the reciprocal vectors of the layer's cell.", "The layer's other figures leave out spin–orbit coupling.", "The shortest contact between the crystal's layers is I–I.", "The layer was relaxed with about 14 Å of vacuum between its images, keeping its symmetry, and wasn't tested for distortions or unstable vibrations. Its cell is converged to about 0.3% by its stress, with any steps made between relaxations in fixed cells.", "The space group and the ground state are the bulk crystal's, as are the sizes of the errors in the later notes, though their warnings about the method hold for the layer too.", "The remaining notes are on the crystal's structure and ground state.", "The gap of a halide in r²SCAN+rVV10 is typically 25 to 35% too narrow, by our tests.", "With spin–orbit coupling a gap in r²SCAN+rVV10 is usually too narrow, so it needn't be nearer the real one than the gap without."], "caution": "Some of these results are doubtful; see the notes after them.", "values": {"exfoliation_energy_meV_per_Å2": 14.9, "exfoliation_energy_meV_per_atom": 51, "layer_band_gap_eV": 3.66, "layer_gap_is_direct": null, "layer_least_direct_gap_eV": 3.72, "layer_least_direct_gap_at": "a point 0.2 of the way from Γ to K", "layer_band_gap_hse06_eV": 4.16, "layer_band_gap_with_spin_orbit_eV": 3.46, "layer_ionisation_energy_eV": 6.35, "layer_electron_affinity_eV": 2.69, "layer_magnetic_order": "none", "layer_thickness_between_outermost_nuclei_Å": 4.23, "layer_strain_when_freed_percent": 0.0, "layer_spacing_in_the_crystal_Å": 7.72, "shortest_contact_between_layers_Å": 4.19}, "structure": {"free_layer": {"layer_group_in_its_standard_setting": "p-6m2", "cell": {"a": 3.984, "b": 3.984, "gamma": 120.0}, "columns": ["element", "x", "y", "height_Å"], "atoms": [["Y", 0.6667, 0.3333, 0.0], ["H", 0.0, 0.0, 0.0], ["I", 0.3333, 0.6667, -2.113], ["I", 0.3333, 0.6667, 2.113]], "relaxed_in": "r²SCAN+rVV10"}, "bulk_crystal": {"cell": {"a": 3.984, "c": 23.173}, "sites": [["Y", "3a", 0, 0, 0], ["H", "3a", 0, 0, 0.3333], ["I", "3a", 0, 0, 0.5755], ["I", "3a", 0, 0, 0.7578]], "relaxed_in": "r²SCAN+rVV10", "starting_structure": "a calculated one from the Open Quantum Materials Database"}}, "ground_state": {"method": "r²SCAN+rVV10", "program": "dft", "energy_above_hull_meV_per_atom": 0, "magnetic_order": "none"}, "notes_on_the_results": {"notes": ["The layer's gap comes out indirect, with its valence top at a point 0.2 of the way from Γ to K and its conduction bottom at a point near k = (0.12, 0.09), but by under 0.1 eV, too little for the method to settle.", "In HSE06, by the DFT code, at the same positions and without spin–orbit coupling, the layer's gap is 4.16 eV, direct or nearly so. The crystal's gap in HSE06 is 3.62 eV.", "In the DFT code's r²SCAN+rVV10, the layer's gap is 3.46 eV with spin–orbit coupling and 3.66 eV without.", "The remaining notes are on the crystal's structure and ground state.", "The crystal's relaxation began in space group Cm with 4 atoms in the primitive cell, and ended within 0.03 Å of the higher symmetry of space group R3m."]}, "run_times": {"this_property": ["r²SCAN+rVV10 single point, 5 runs (4 atoms): from 3 s (50 k-points, cell with vacuum) to 16 s (144 k-points) on 4 vCPUs, summing to 49 s.", "r²SCAN+rVV10 relaxation in a fixed cell, 2 runs (4 atoms, 36 k-points, cell with vacuum): 10 s (2 steps) and 11 s (4 steps) on 4 vCPUs (Intel Xeon).", "r²SCAN+rVV10 single point with band energies, 8 runs (4 atoms, 36 k-points, cell with vacuum): from 12 s (bands at 21 k-points) to 22 s (bands at 57 k-points) on 4 vCPUs (Intel Xeon), summing to 2.2 min.", "HSE06 single point with band energies, 2 runs (4 atoms): 8 s (25 k-points, bands at 3 k-points, cell with vacuum) and 11 s (50 k-points, bands at 4 k-points) on 16 vCPUs (AMD EPYC).", "r²SCAN+rVV10+SOC single point with band energies (4 atoms, 50 k-points, bands at 13 k-points, cell with vacuum): 9 s on 4 vCPUs (AMD EPYC).", "r²SCAN+rVV10+SOC single point with band energies (4 atoms, 50 k-points, with a search for the band edges over many further k-points, cell with vacuum): 8 s on 16 vCPUs (AMD EPYC).", "Together these used 21 vCPU-minutes."]}}